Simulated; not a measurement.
{"formula": "Sr6N3Cl2F", "space_group": "P-3m1", "property": "spin–orbit splittings at the band edges", "method": {"name": "r²SCAN with spin–orbit coupling", "program": "dft", "known_error": "In our tests on 11 semiconductors with no atom heavier than tellurium, r²SCAN's split-off energies were typically 5% under the measured ones (in Carrier and Wei, arXiv:cond-mat/0403409), while its gaps are usually too narrow, and its spin splittings have had only one test against measurement (Sakano et al., arXiv:1205.3005)."}, "notes": ["The bands, and so the gap, were made self-consistent with spin–orbit coupling, with no atom moved.", "The crystal has an inversion, which with time reversal keeps every level twofold, so no band's spins are split.", "The remaining notes are on the crystal's structure and ground state.", "The gap in r²SCAN is typically 20 to 30% too narrow, by our tests."], "structure": {"cell": {"a": 3.851, "c": 20.164}, "sites": [["Sr", "2c", 0, 0, 0.284], ["Sr", "2d", "1/3", "2/3", 0.0669], ["Sr", "2d", "1/3", "2/3", 0.5822], ["N", "1a", 0, 0, 0], ["N", "2d", "1/3", "2/3", 0.3508], ["Cl", "2d", "1/3", "2/3", 0.8245], ["F", "1b", 0, 0, 0.5]], "relaxed_in": "r²SCAN", "starting_structure": "a calculated one, made by putting other elements into a structure from the Materials Project or the Crystallography Open Database and relaxing it with the learned potential PET-OMat"}, "values": {"r²SCAN_gap_without_the_coupling_eV": 2.16, "r²SCAN_gap_with_the_coupling_eV": 2.15, "valence_top_at": "M", "conduction_bottom_at": "Γ", "valence_spin_splitting_meV": 0, "valence_spin_splitting_coefficient_α_eV_Å": 0, "conduction_spin_splitting_meV": 0, "conduction_spin_splitting_coefficient_α_eV_Å": 0}, "ground_state": {"method": "r²SCAN", "program": "dft", "energy_above_hull_meV_per_atom": 3, "magnetic_order": "none"}, "notes_on_the_results": {"notes": ["Without the coupling, neither edge is a threefold level that lies clear of the other bands, so no split-off energy is given."]}, "run_times": {"this_property": ["r²SCAN+SOC single point with band energies (12 atoms, 36 k-points, with a search for the band edges over many further k-points): 15 s on 16 vCPUs (Intel Xeon)."]}}